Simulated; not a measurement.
{"material": "A free film of monoclinic (P2₁/c) HfO2 with (100) faces, 6 layers of cations thick, at its crystal's own lattice, with 1 × (O replaced by 2 F) on each face of the cell", "series": ["A free film of monoclinic (P2₁/c) HfO2 with (100) faces, 6 layers of cations thick, at its crystal's own lattice, with both faces ended alike. What changes is the ending.", "A free film of HfO2 with faces that come from the fluorite cube's {100}, 6 layers of cations thick, at its crystal's own lattice, with 1 × (O replaced by 2 F) on each face of the cell. What changes is the phase and its face.", "A free film of a compound in the phase monoclinic (P2₁/c) with (100) faces, 6 layers of cations thick, at its crystal's own lattice, with 1 × (O replaced by 2 F) on each face of the cell. What changes is the compound.", "A free film of monoclinic (P2₁/c) HfO2 with (100) faces, 6 layers of cations thick, at its crystal's own lattice, with n × (O replaced by 2 F) on each face of the cell. What changes is the number n."], "method": "Plane-wave PAW DFT in VASP 6.6.1, with static nuclei and a 600 eV cutoff, on a neutral periodic film of Hf12O22F4 with 14 Å of vacuum and a dipole correction. It was cut from the crystal's r²SCAN+rVV10 structure (indexed on a cell of 5.087, 5.183 and 5.249 Å at 90.0°, 99.3° and 90.0°), with a face of 5.183 × 5.249 Å at 90.0°. Energies are on a 2×2 k-mesh that is shifted off Γ. Levels are on a 2×2 one with Γ, which can miss a band's edge, and so are HSE06's energies, as differences from r²SCAN+rVV10's. One-shot HSE06 is HSE06's energy and levels on r²SCAN+rVV10's orbitals, without self-consistency. There is no vibrational energy, substrate or electrode. The learned potential PET-MAD, with an electrostatic term of ours, relaxed 572 arrangements of a face on 2 cuts of the crystal, with the inside held, and then 52 whole films. It also relaxed 4 starts made from the forms that like films take at another thickness or strain, in a smaller cell or in a like compound. With steps from PET-MAD, r²SCAN+rVV10 relaxed 3 structures, and this is the lowest that keeps the phase. The others ended +0.04 and +0.08 eV from it. No larger cell was searched, and no other phase unless this film or a like one fell into it. Every atom was free, with no symmetry. The other functionals' values are single points on that structure and on its crystal's. By our own marks, a film keeps its phase if at most a twentieth of its middle layers' bonds break, as few are new, and as vectors they lie within 0.42 Å of the crystal's on average. A bond that moves by over 1.2 Å counts as broken.", "known_errors": ["We have no measured energy for this sort of ending.", "The crystals' ionisation energies in HSE06, one-shot or self-consistent, against 9 from photoemission on oxides and GaN: 7% off on average (our mark is 10%), and 3 are too large in size; the changes between them are 71% off (mark 50%), and 24 of 27 go the right way. This missed our marks.", "A search with twice the effort, from another seed, found a lower form, by over 0.02 J/m², in 3 of 34 films with an ending or moved ions that keep their phase. The largest gain was 0.09 J/m², or 8% of their mean surface energy.", "The records give the forms so found, but a film with no such start may have missed as much.", "In PBEsol, Quantum ESPRESSO's energies for each area differ from VASP's by 1.1% on average, in 82 of our bare films.", "On average over the 348 of our bare HfO2 films that had both, one-shot HSE06 differs from self-consistent HSE06 by 0.3% in the energy for each area, +0.05 eV (+0.6%) in the ionisation energy and +0.13 eV (+2.5%) in the gap.", "Another code, our DFT code, with its own PAW files, puts the polar, antipolar and tetragonal crystals' r²SCAN+rVV10 energies over the monoclinic's within 2.1 meV per cation of VASP's, and within 3.5%."], "thickness_at_the_crystal's_density_nm": 1.51, "r²SCAN+rVV10_phase": "Of the 40 bonds that its middle has as cut, it has broken 0, and it has made 0 new. As vectors they lie 0.02 Å from the crystal's. The coordination there is 6.8. So it keeps its phase.", "energies": {"about": "The film's energy over that of its crystal and the gases, for the area of its two faces, so it's their mean. The cell takes up 4 HF and gives off 2 H2O, as free molecules at 0 K.", "surface_energy_J_per_m2": {"r²SCAN+rVV10": 0.638, "r²SCAN": 0.437, "PBEsol": 0.451, "LDA": 0.539, "one-shot HSE06": 0.419, "HSE06": 0.413, "spread_as_percent_of_the_main_value": 35}, "the_compound's_usual_phase": "monoclinic (P2₁/c)", "the_film's_energy_over_that_phase's_crystal_and_the_gases_meV_per_cation": {"r²SCAN+rVV10": 180.5, "r²SCAN": 123.8, "PBEsol": 127.8, "LDA": 152.7, "one-shot HSE06": 118.4, "HSE06": 117.0}, "coverage": "3.68 × (O replaced by 2 F) per nm²", "energy_of_the_change_from_the_bare_film_eV": {"for": "each (O replaced by 2 F)", "r²SCAN+rVV10": -2.656, "r²SCAN": -2.593, "PBEsol": -2.315, "LDA": -2.539, "one-shot HSE06": -2.389, "HSE06": -2.391, "methods_agree_on_the_sign": "yes"}}, "r²SCAN+rVV10_stress": {"about": "The film's stress beyond its crystal's, as the mean of its two faces. It's positive where a face would shrink, and x is along the cell's first axis.", "surface_stress_N_per_m": {"xx": 0.73, "yy": 0.63, "xy": 0.0}}, "levels_eV": {"the_top's_vacuum_over_the_bottom's": {"r²SCAN+rVV10": 0.0, "r²SCAN": 0.0, "PBEsol": 0.0, "LDA": 0.0, "HSE06": 0.0}, "about_the_edges": "Against the vacuum beside each face. The film's own edges are its last filled and first empty levels, wherever in the film they lie. The crystal's edges are those of the bulk, placed by the mean potential at the middle layers' cations, so they leave out surface states and confinement.", "the_film's_own_edges": {"r²SCAN+rVV10": {"top": {"ionisation_energy": 9.14, "electron_affinity": 4.42}, "bottom": {"ionisation_energy": 9.14, "electron_affinity": 4.42}, "gap": 4.73}, "one-shot HSE06": {"top": {"ionisation_energy": 9.89, "electron_affinity": 3.94}, "bottom": {"ionisation_energy": 9.88, "electron_affinity": 3.94}, "gap": 5.94}, "HSE06": {"top": {"ionisation_energy": 9.97, "electron_affinity": 4.13}, "bottom": {"ionisation_energy": 9.97, "electron_affinity": 4.13}, "gap": 5.84}}, "the_crystal's_edges": {"r²SCAN+rVV10": {"top": {"ionisation_energy": 9.11, "electron_affinity": 4.55}, "bottom": {"ionisation_energy": 9.11, "electron_affinity": 4.55}, "gap": 4.55}, "one-shot HSE06": {"top": {"ionisation_energy": 9.84, "electron_affinity": 4.09}, "bottom": {"ionisation_energy": 9.84, "electron_affinity": 4.09}, "gap": 5.76}, "HSE06": {"top": {"ionisation_energy": 9.93, "electron_affinity": 4.27}, "bottom": {"ionisation_energy": 9.93, "electron_affinity": 4.27}, "gap": 5.66}}, "change_in_the_crystal's_ionisation_energy_from_the_bare_film_as_the_faces'_mean": {"r²SCAN+rVV10": 1.17, "one-shot HSE06": 1.17, "HSE06": 1.25, "methods_agree_on_the_sign": "yes"}}, "r²SCAN+rVV10_structure": {"about": "Coordinations are Hoppe's effective ones, with their weighted bond lengths. An anion's charge is Bader's, with its hydrogens'. A face's anions are those down to 1.2 Å under its outer layer of cations.", "space_group_within_0.05_A": "P2_1", "its_cut_leaves_two_like_faces": true, "the_crystal": {"coordination": 6.8, "bond_A": 2.125, "bader_charge_e": 2.65, "anions": ["4 O on 3 cations at 2.08 Å, -1.30 e", "4 O on 4 cations at 2.19 Å, -1.35 e"]}, "layers_of_cations_from_the_top": {"coordination": [5.6, 6.7, 6.8, 6.8, 6.7, 5.6], "bond_A": [2.07, 2.124, 2.125, 2.125, 2.124, 2.07], "bader_charge_e": [2.65, 2.65, 2.65, 2.65, 2.65, 2.65]}, "spacings_between_them_A": [2.26, 2.783, 2.235, 2.783, 2.26], "their_changes_from_the_crystal's_percent": [1.0, 0.1, -0.2, 0.1, 1.0], "each_face's_anions_and_any_foreign_ones_inside": {"top": ["1 F on 1 cation at 1.90 Å, -0.68 e", "1 F on 2 cations at 2.09 Å, -0.73 e", "1 O on 2 cations at 1.95 Å, -1.19 e", "2 O on 4 cations at 2.20 Å, -1.36 e"], "bottom": ["1 F on 1 cation at 1.90 Å, -0.68 e", "1 F on 2 cations at 2.09 Å, -0.73 e", "1 O on 2 cations at 1.95 Å, -1.19 e", "2 O on 4 cations at 2.20 Å, -1.36 e"]}, "cell_A": [[5.183, 0.0, 0.0], [0.0, 5.249, 0.0], [0.0, 0.0, 29.6]], "fractional_positions": {"F": "0.3341 0.1558 0.7627; 0.8435 0.0339 0.7433; 0.3437 0.7467 0.2567; 0.8343 0.6256 0.2373", "O": "0.7209 0.5358 0.7419; 0.2534 0.4895 0.6819; 0.2566 0.9884 0.6776; 0.7391 0.9774 0.6625; 0.7679 0.4827 0.6567; 0.3409 0.3893 0.5980; 0.1537 0.8838 0.5970; 0.8407 0.2357 0.5722; 0.6520 0.7414 0.5717; 0.2566 0.1517 0.5092; 0.2386 0.6498 0.5091; 0.7386 0.1312 0.4909; 0.7566 0.6294 0.4908; 0.1519 0.0396 0.4283; 0.3405 0.5454 0.4278; 0.6538 0.8971 0.4030; 0.8409 0.3917 0.4020; 0.2679 0.2983 0.3433; 0.2390 0.8036 0.3375; 0.7564 0.7926 0.3224; 0.7533 0.2915 0.3181; 0.2204 0.2447 0.2581", "Hf": "0.5460 0.2442 0.7128; 0.9508 0.7272 0.7035; 0.4579 0.7286 0.6318; 0.0456 0.2225 0.6317; 0.5405 0.3979 0.5380; 0.9555 0.8977 0.5375; 0.4554 0.8834 0.4625; 0.0405 0.3831 0.4620; 0.5456 0.5585 0.3683; 0.9578 0.0523 0.3682; 0.4507 0.0538 0.2965; 0.0460 0.5368 0.2872"}}, "run_times": ["a crystal's r²SCAN+rVV10 relaxation in VASP, with steps from PET-MAD (12 atoms): 473 s on 16 vCPUs (AMD EPYC).", "a search of the faces with the learned potential PET-MAD, 7 runs (36 to 38 atoms): 55 to 415 s each on 16 vCPUs (AMD EPYC, Intel Xeon).", "a film's r²SCAN+rVV10 relaxation in VASP, with steps from PET-MAD, 6 runs (36 to 38 atoms): 467 to 793 s each on 16 vCPUs (AMD EPYC, Intel Xeon).", "relaxations with the learned potential PET-MAD, 5 runs (36 to 38 atoms): 22 to 26 s each on 8 vCPUs (AMD EPYC, Intel Xeon).", "a film's single points in VASP, in r²SCAN+rVV10, r²SCAN, PBEsol and the LDA, with Bader's charges by critic2, 2 runs (36 to 38 atoms): 401 to 783 s each on 16 vCPUs (AMD EPYC, Intel Xeon).", "a film's one-shot HSE06 single point in VASP, after one in r²SCAN+rVV10, 2 runs (36 to 38 atoms): 400 to 463 s each on 16 vCPUs (AMD EPYC).", "a film's HSE06 single point in VASP, after one in r²SCAN+rVV10, 2 runs (36 to 38 atoms): 1,178 to 2,724 s each on 32 vCPUs (Intel Xeon).", "a crystal's single points in VASP, in r²SCAN+rVV10, r²SCAN, PBEsol and the LDA, with Bader's charges by critic2 (12 atoms): 158 s on 8 vCPUs (AMD EPYC).", "a crystal's one-shot HSE06 single point in VASP, after one in r²SCAN+rVV10, 2 runs (12 atoms): 101 to 135 s each on 8 vCPUs (AMD EPYC).", "a crystal's HSE06 single point in VASP, after one in r²SCAN+rVV10 (12 atoms): 631 s on 16 vCPUs (AMD EPYC).", "a crystal's single points in VASP, in r²SCAN+rVV10, r²SCAN, PBEsol and the LDA, with Bader's charges by critic2 (12 atoms): 176 s on 16 vCPUs (AMD EPYC).", "a crystal's HSE06 single point in VASP, after one in r²SCAN+rVV10 (12 atoms): 583 s on 32 vCPUs (AMD EPYC).", "a molecule's r²SCAN+rVV10 relaxation in VASP, and its single points in the other functionals, 2 runs (2 to 3 atoms): 457 to 496 s each on 16 vCPUs (AMD EPYC)."]}